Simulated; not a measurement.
{"formula": "Y2MnCrO6", "space_group": "P2_1/c", "property": "electronic permittivity and Born charges", "method": {"name": "HSE06 perturbation theory, with the ions held, on the structure from r²SCAN+U (U = 1.7 eV on Mn and 1 eV on Cr), in its magnetic order and averaged over that order's domains", "program": "dft", "known_error": "In our tests of HSE06 on 15 magnetic insulators, beside four in which it gave no value or didn't finish, the electronic permittivity was typically 6% from the measured one, and no crystal's mean error was much over 10%, except in two compounds of Eu, whose values were 20 and 51% too high."}, "notes": ["The indices and the reflectance, at normal incidence, hold well below the gap and above the vibrations, and the polarisability is by Clausius and Mossotti's relation. A single permittivity is a mean over directions, and the single index and the reflectance follow from the mean electronic permittivity. The principal indices are listed lowest first, and the birefringence is their spread.", "Tensors have x along a and y in the plane of a and b, and a Born tensor is that of the atom at its site's listed position, with a row for each direction of the field. An element's sites are numbered in the structure's order.", "The structure's stability wasn't tested in HSE06.", "The remaining notes are on the crystal's structure and ground state.", "In our tests on oxides, the gap in r²SCAN with a U missed measured ones by 0.5 eV on average, and was about as often too wide as too narrow.", "r²SCAN+U can choose the wrong magnetic order, or give one to a crystal that really has none."], "caution": "Some of these results are doubtful; see the notes after them.", "values": {"electronic_permittivity": 4.82, "refractive_index": 2.2, "principal_refractive_indices": [2.146, 2.207, 2.234], "birefringence": 0.088, "reflectance_below_the_gap": 0.14, "electronic_polarisability_Å3_per_formula_unit": 14.9, "electronic_permittivity_tensor": [[4.65, 0, 0.09], [0, 4.99, 0], [0.09, 0, 4.83]], "born_charges_e": [{"site": "Y", "mean": 3.83, "tensor": [[3.67, 0, -0.03], [0, 4.01, 0.41], [0.05, -0.02, 3.82]]}, {"site": "Mn", "mean": 3.41, "tensor": [[3.44, -0.07, 0.3], [0.33, 3.66, -0.02], [0.36, 0.28, 3.13]]}, {"site": "Cr", "mean": 3.37, "tensor": [[3.39, 0.3, -0.22], [-0.2, 3.22, -0.19], [-0.08, 0.06, 3.49]]}, {"site": "O1", "mean": -2.42, "tensor": [[-1.99, 0.12, 0.06], [0.22, -2.8, 0.35], [-0.03, 0.63, -2.47]]}, {"site": "O2", "mean": -2.39, "tensor": [[-3.17, 0.04, 0.04], [0.04, -2.14, 0.2], [0.04, 0.24, -1.88]]}, {"site": "O3", "mean": -2.41, "tensor": [[-1.93, 0.07, -0.11], [0.16, -2.51, 0.59], [-0.2, 0.59, -2.79]]}]}, "structure": {"cell": {"a": 7.511, "b": 5.257, "c": 5.641, "beta": 90.42}, "sites": [["Y", "4e", 0.2503, 0.0184, 0.4263], ["Mn", "2a", 0, 0, 0], ["Cr", "2b", 0.5, 0, 0], ["O", "4e", 0.0549, 0.203, 0.6792], ["O", "4e", 0.2506, 0.6108, 0.5373], ["O", "4e", 0.4448, 0.193, 0.698]], "relaxed_in": "r²SCAN+U (U = 1.7 eV on Mn and 1 eV on Cr)", "starting_structure": "a calculated one from the Materials Project"}, "ground_state": {"method": "r²SCAN+U", "program": "dft", "energy_above_hull_meV_per_atom": 9, "magnetic_order": "antiferromagnetic"}, "notes_on_the_results": {"notes": ["Where the gap without exact exchange is narrow or closed, as it is here, HSE06's electronic permittivity can be far off."]}, "run_times": {"this_property": ["HSE06 single point (40 atoms, 18 k-points, spin-polarised): 17 min on 16 vCPUs (AMD EPYC).", "HSE06 DFPT permittivity and Born charges with their ground state (40 atoms, 18 k-points, spin-polarised): 1.9 h on 32 vCPUs (AMD EPYC).", "Together these used 67 vCPU-hours."]}}